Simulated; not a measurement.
{"formula": "SrCa12Ag6", "space_group": "Im-3", "property": "orbital make-up of the electronic states", "method": {"name": "r²SCAN, with Löwdin's projections of the states", "program": "our DFT code", "known_error": "In our tests on 61 crystals, our DFT code and VASP agreed within 0.05 eV on a centre and 1 point on a share nine times in ten, but another choice of orbitals often changes a share by 10 to 60% of itself, and typically moves a centre by 0.1 eV, or by 0.3 for an early metal's d and 0.7 for a metal's p."}, "notes": ["Our DFT code projects the states on free atoms' orbitals, made orthogonal by Löwdin's method, and our own script averages over energy, so counts and shares are approximate.", "A shell's centre is the mean energy of the middle 80% of its filled states, over all its element's atoms, and its marks are the means around their 10% and 90% points. Its count includes its share of the bonds, so a formally empty shell has one too.", "Energies are from the Fermi level, and states are counted down to −12 eV. A shell may have gaps between its marks, so its centre is a mean and needn't be a level. Weight in a distant band can pull a mark far out, and the centre too.", "Densities of states are of both spins, and are converged to about 5%, except beside narrow peaks and in dips. Those at the Fermi level are averaged over about 0.1 eV, so beside a steep edge they take in its tail.", "The empty d shells of Sr and Ca are projected on for the shares, and not for the counts.", "The d shells of Sr and Ca are wide enough to take in part of the neighbours' states, so their weight at the Fermi level can be too high."], "caution": "Some of these results are doubtful; see the notes after them.", "values": {"filled_shells": {"Ag 4d": {"electrons_per_atom": 9.9, "centre_eV": -5.16, "lower_mark_eV": -5.8, "upper_mark_eV": -4.7}}, "states_at_the_fermi_level_per_eV_per_atom": 0.63, "mean_states_per_eV_per_atom_in_ranges_from_the_fermi_level": {"−1.5 to 0 eV": 0.54, "−0.3 to 0 eV": 0.56, "0 to 0.3 eV": 0.83, "0 to 1.5 eV": 1.05}, "shares_at_the_fermi_level_percent": {"Ca 3d": 49, "Sr 4d": 8, "Ag 4d": 1, "the rest": 43}, "states_at_the_fermi_level_per_eV_per_atom_of_its_element": {"Sr 4d": 0.92, "Ca 3d": 0.49, "Ag 4d": 0.022}}, "structure": {"cell": {"a": 10.898}, "sites": [["Sr", "2a", 0, 0, 0], ["Ca", "24g", 0, 0.1842, 0.3073], ["Ag", "12e", 0.1249, 0, 0.5]], "relaxed_in": "r²SCAN", "starting_structure": "a calculated one from the Alexandria database"}, "ground_state": {"method": "r²SCAN", "program": "our DFT code", "energy_above_hull_meV_per_atom": 67, "magnetic_order": "none"}, "notes_on_the_results": {"notes": ["Within 1.5 eV of the Fermi level the density of states, per eV and atom and averaged over about 0.1 eV, is highest (1.38) at +0.65 eV. Within 1.5 eV of the Fermi level it is lowest (0.22) at −1.15 eV.", "The rest of the states lies in shells that aren't named, such as most elements' outer s, or in no orbital, as between the atoms. At the Fermi level it is so large that the named shells are a poor description. Most metals' empty p shells aren't projected on, so their neighbours' counts and shares take in part of that weight."]}, "run_times": {"this_property": ["Our DFT code, r²SCAN single point with density of states, 2 runs (19 atoms, 5×5×5 k-mesh, 9×9×9 k-mesh for the density of states): 59 to 67 s each on 16 vCPUs (Intel Xeon).", "Of these, the runs added for the analysis of the shells (methods run: r²SCAN) used 18 vCPU-minutes.", "Of these, the runs added for the analysis of the Fermi level (methods run: r²SCAN) used 16 vCPU-minutes.", "A calculation may also rest on runs that weren't added for it."]}}